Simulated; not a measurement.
{"formula": "Nd2AuP2O", "space_group": "C2/m", "property": "Bader charges", "method": {"name": "r²SCAN, with Bader's analysis of the density", "program": "our DFT code", "known_error": "In our tests on ten compounds of lanthanides with 4f in the core, our DFT code's charge on the lanthanide was 0.03 to 0.08 e higher than VASP's, and no other element's differed by more."}, "notes": ["Sites are numbered by element in the order of the structure's list, and are given only where an element's atoms differ by 0.05 e or more.", "A Bader charge is not an oxidation state: in a salt it's usually smaller, and in an alloy it also counts how the atoms share the space.", "Our own script averages the atoms' charges, and gives any maximum of the density on a bond between two like atoms of a non-metal or metalloid to those atoms.", "Electrons between the atoms, as in an electride, count as an atom's unless the density has a maximum there.", "The values leave out spin–orbit coupling.", "The remaining notes are on the crystal's structure and ground state.", "Nd is calculated as trivalent, with its 4f electrons held in the core, so their moment and levels are left out. Its PAW file is pslibrary's, regenerated with an added f projector that was set by agreement with VASP.", "The ground state's values with spin–orbit coupling are our DFT code's without it, plus the changes that VASP finds in r²SCAN, since our DFT code can't add it with our PAW files that hold 4f electrons in the core."], "caution": "The crystal's structure or ground state is in some doubt; see the notes after the results.", "values": {"mean_charges_e": {"Nd": 1.91, "Au": -0.54, "P": -0.94, "O": -1.39}, "charges_of_unlike_sites_e": {"Nd1": 2.0, "Nd2": 1.81, "P1": -0.98, "P2": -0.9}, "mean_basin_volumes_Å3": {"Nd": 18.3, "Au": 24.0, "P": 23.4, "O": 13.7}}, "structure": {"cell": {"a": 15.27, "b": 4.225, "c": 9.926, "beta": 130.83}, "sites": [["Nd", "4i", 0.1326, 0, 0.3132], ["Nd", "4i", 0.1751, 0, 0.7327], ["Au", "4i", 0.4133, 0, 0.1266], ["P", "4i", 0.1456, 0, 0.0261], ["P", "4i", 0.4506, 0, 0.5459], ["O", "4i", 0.2792, 0, 0.631]], "relaxed_in": "r²SCAN", "starting_structure": "a measured one from the Crystallography Open Database"}, "ground_state": {"method": "r²SCAN", "program": "our DFT code", "energy_above_hull_meV_per_atom": 0, "magnetic_order_without_4f_moments": "none"}, "notes_on_the_results": {"notes": ["The remaining notes are on the crystal's structure and ground state.", "The ground state's bands, in r²SCAN, touch or overlap only slightly, and that functional can close a real gap."]}, "run_times": {"this_property": ["Our DFT code, r²SCAN single point with Bader charges (12 atoms, 375 k-points): 13 s on 16 vCPUs (AMD EPYC)."]}}